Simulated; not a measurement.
{"formula": "IrP3", "space_group": "Im-3", "property": "point defect", "of": {"defect": "As on P's site"}, "method": {"name": "HSE06 supercell at one k-point, with the atoms held where r²SCAN left them after a search in PBEsol, and corrected for its size", "program": "VASP 6.6.1, with our DFT code for the band gap and the permittivities, and pydefect 0.10.1 for the correction", "known_error": "This sort of defect wasn't checked systematically, but donors' levels deeper than 0.1 eV were 0.3 eV from measured ones on average, and anion vacancies' 0.5 eV."}, "notes": ["An electron that might trap itself beside it wasn't sought. Only the nearest neighbours are listed, so longer bonds may be left out."], "caution": "The crystal's structure or ground state is in some doubt; see the notes after the results.", "values": {"host_band_gap_eV": 0.72, "stable_charges": [0], "transition_levels": []}, "structure": {"cell": {"a": 8.043}, "sites": [["Ir", "8c", 0.25, 0.25, 0.25], ["P", "24g", 0, 0.1392, 0.3542]], "relaxed_in": "r²SCAN", "starting_structure": "a calculated one from the Materials Project"}, "ground_state": {"method": "r²SCAN", "program": "our DFT code", "energy_above_hull_meV_per_atom": 0, "magnetic_order": "none"}, "notes_on_the_results": {"notes": ["Charges from +2 to −2 were calculated, in a supercell of 64 atoms whose images lie 11.4 Å apart. There, at one mean-value k-point, away from Γ, VASP relaxed 15 defect structures with PBEsol, and then, with r²SCAN, the best at each charge that the defect held. A relaxation stops, often at its first step in the second functional, once it is predicted to gain under 4 meV more in the first or 8 meV in the second, and that gain is counted. One that runs out of steps may have up to 50 meV left. The size correction (after Kumagai and Oba) uses a static permittivity of 15.9.", "VASP then ran HSE06 on two of the defect's structures and on the perfect cell, with the atoms held. Those are the states that were stable in r²SCAN or might become so, and the hybrid hasn't tested any other charge. The valence-band top is the perfect cell's highest level, moved by r²SCAN's step from its k-point to the true top, and the gap of 0.7 eV is HSE06's by our DFT code. These values leave out spin–orbit coupling, which widens the ground state's gap by 0.06 eV.", "The defect is neutral at every Fermi level, with no level found in the gap. No positive state was found to be stable in the gap. No negative state was found to be stable in the gap (though the crossing (0/−2) lies only 0.36 eV inside the conduction band).", "Counting from the valence-band top, the study from r²SCAN's energies, in the same gap, has no level in the gap.", "At a charge of 0, it has 2 P at 2.30 to 2.41 Å and 2 Ir at 2.42 Å, where P had 2 P at 2.24 to 2.35 Å and 2 Ir at 2.35 Å.", "The remaining notes are on the crystal's structure and ground state.", "In r²SCAN, a gap as narrow as this crystal's is often half the real one, or less."]}, "run_times": {"this_property": ["Our DFT code, r²SCAN single point (16 atoms, 32 k-points): 8 s on 4 vCPUs (AMD EPYC).", "Our DFT code, HSE06 single point with band energies (16 atoms, 4×4×4 k-mesh, bands at 2 k-points): 63 s on 16 vCPUs (AMD EPYC).", "Our DFT code, r²SCAN single point with band energies (16 atoms, 5×5×5 k-mesh, bands at 4 k-points): 10 s on 4 vCPUs (AMD EPYC).", "Our DFT code, r²SCAN DFPT Γ-point phonons, permittivity and Born charges with their ground state (16 atoms, 6×6×6 k-mesh, further k-points of its own for the field's response): 79 s on 16 vCPUs (AMD EPYC).", "pydefect, finite-size charge corrections, 15 runs: 2 to 3 s each on 4 vCPUs (AMD EPYC), summing to 36 s.", "Its runs, timed or not, include those on the perfect crystal, and the semilocal search for the defect's structures."]}}